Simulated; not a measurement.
{"formula": "IrPt3", "space_group": "P4/nmm", "property": "electric field gradients and quadrupole couplings", "method": {"name": "r²SCAN", "program": "dft", "known_error": "These runs use's own PAW data, which differ from the ground state's."}, "notes": ["The gradients are for atoms at rest. Vzz is the tensor's principal value of largest size. A coupling is the size of eQVzz/h, for the isotope's tabulated quadrupole moment Q (Stone, IAEA, INDC(NDS)-0833, 2021). A site's number counts its element's sites in the structure's order.", "Spin–orbit coupling is left out, which can move the gradients at and beside Ir and Pt. In our tests it moved some heavy elements' by next to nothing, and Bi's in Bi₂Se₃ by over half."], "caution": "The crystal's structure or ground state is in some doubt; see the notes after the results.", "values": {"sites": {"Ir": {"Vzz_1e21_V_per_m2": -2.76, "asymmetry": 0.0, "Vzz_axis": "along c", "isotope": "191Ir", "quadrupole_coupling_size_MHz": 54.4, "highest_NQR_line_MHz": 27.2}, "Pt1": {"Vzz_1e21_V_per_m2": -0.61, "asymmetry": 0.0}, "Pt2": {"Vzz_1e21_V_per_m2": 0.58, "asymmetry": 0.0}, "Pt3": {"Vzz_1e21_V_per_m2": 1.34, "asymmetry": 0.0}}}, "structure": {"origin_choice": 2, "cell": {"a": 2.757, "c": 15.803}, "sites": [["Ir", "2c", 0.25, 0.25, 0.0573], ["Pt", "2c", 0.25, 0.25, 0.3098], ["Pt", "2c", 0.25, 0.25, 0.5631], ["Pt", "2c", 0.25, 0.25, 0.8188]], "relaxed_in": "r²SCAN", "starting_structure": "a calculated one from the Alexandria database"}, "ground_state": {"method": "r²SCAN", "program": "dft", "energy_above_hull_meV_per_atom": 10, "magnetic_order": "none"}, "notes_on_the_results": {"notes": ["By Löwdin's projections in the DFT code, Ir's d orbitals hold 7.84 electrons, and dxy + dx²−y² − (dxz + dyz)/2 − dz² is −0.02, with z along the axis of Vzz. These counts move charge from anions to cations, so they compare only between sites with like neighbours, and to about 0.03 electron. A positive imbalance makes Vzz more positive, but uneven p orbitals, which aren't counted, often outweigh it.", "The gradient at Pt1, Pt2 and Pt3 is what is left of large parts that cancel.", "The gradient at Ir is less sure than the known error says.", "At Pt1, Pt2 and Pt3, a coarser mesh of k-points may change the gradient by up to a quarter, or by 0.04 × 10²¹ V/m² where it is small.", "We haven't compared a gradient at Pt1, Pt2 and Pt3 with measurement, so the known error doesn't cover it.", "The remaining notes are on the crystal's structure and ground state.", "Learned potentials relaxed some other structures of this formula and put them higher, and DFT didn't calculate them, so one may still be lower."]}, "run_times": {"this_property": ["r²SCAN single point with electric field gradients (8 atoms, 3,528 k-points): 1.8 min on 4 vCPUs (Intel Xeon).", "r²SCAN single point with electric field gradients on a coarser k-mesh as a check (8 atoms, 1,536 k-points): 26 s on 4 vCPUs (Intel Xeon).", "r²SCAN single point (8 atoms, 784 k-points): 25 s on 4 vCPUs (AMD EPYC).", "Together these used 11 vCPU-minutes."]}}